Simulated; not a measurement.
{"title": "Si(SiH₃)₄(g) → Si(SiH₃)₃* + SiH₃*, at whichever two nearby dimer atoms give the lowest path (bare Ge and bare Ge) on Ge(001)-2×1", "sort": "dissociative adsorption", "process": "epitaxy on Ge from the vapour, or its doping, pretreatment or contamination", "equation": "Si(SiH₃)₄(g) → Si(SiH₃)₃* + SiH₃*", "surface": "Ge(001)-2×1: rows of dimers, eight to a cell. It is clean. The site is whichever two nearby dimer atoms give the lowest path (Ge and Ge), which are bare. In the equation, * marks a group on the surface.", "molecules": ["neopentasilane"], "series": [{"series": "dissociative adsorption, as the reaction changes (crystal: Ge; face: (001)-2×1; cover of the other sites: none; at whichever two nearby dimer atoms give the lowest path (bare Ge and bare Ge))", "what_changes": "the reaction", "here": "Si(SiH₃)₄(g) → Si(SiH₃)₃* + SiH₃*"}, {"series": "dissociative adsorption, as the crystal changes (reaction: Si(SiH₃)₄(g) → Si(SiH₃)₃* + SiH₃*; face: (001)-2×1; cover of the other sites: none; site: whichever two nearby dimer atoms give the lowest path)", "what_changes": "the crystal", "here": "Ge, at whichever two nearby dimer atoms give the lowest path (bare Ge and bare Ge)"}], "method": {"slab": "The slab has 7 atomic layers, and was built at the bulk's r²SCAN+rVV10 lattice constants. Its lowest two layers are held, as is the underside's ending of H. The top's reconstruction and cover were chosen, and weren't tested against others. For this record DFT relaxed all but the 64 held atoms of the slab's 144 (Ge₁₁₂H₃₂), in a periodic cell of 16.00 by 16.00 Å at 90° (2.56 nm²) that is 27.5 Å high.", "dft": "Plane-wave PAW DFT in our DFT code, with a cutoff of 510 eV (around which the plane waves fade out), the single k-point (0.25, 0.25), Gaussian smearing of 0.02 eV and a dipole correction. Each gas is one molecule in a box, at the same cutoff. Structures were converged on r²SCAN+rVV10's own forces, to 0.03 eV/Å unless a doubt says otherwise, by our optimiser, in which a learned potential only chooses the next point. Each energy is then a single point with a search for lower electronic states, magnetic ones included. The values in HSE06-D3(BJ), rev-vdW-DF2 and RPBE are such single points on r²SCAN+rVV10's structures, and not those methods' own minima or saddles. RPBE has no dispersion term, so can put a state that dispersion binds, as it does a large adsorbed molecule, far too high.", "search": "Paths were searched with the potential PET-MAD (PET-MAD-S 1.6, learned from r²SCAN without spin), with D3(BJ) added. From 10 choices of reacting atoms it relaxed 144 poses with the bonds half made, tried to climb from 20 of them to saddles, and drove the bonds from 10 other starts, and found 9 paths, repeats included. The choices were of these sorts: the two halves go to the two atoms of one dimer; the two halves go to neighbouring atoms of two dimers in one row; the two halves go to facing atoms of two dimer rows; the two halves go to opposite ends of two neighbouring dimers. 4 of the lowest paths were then tried in DFT. The record gives one that runs downhill from the gas if there is one, and otherwise the lowest, preferring those without side reactions. Each saddle has a negative curvature in DFT, and was followed down on both sides. A lower path, or another reaction altogether, may exist. Any barrier between the gas and the path's start wasn't searched for in DFT.", "zero_point_terms": "They are harmonic, from the vibrations of 16 atoms at and around the reacting bonds, with all the others held. Each is for r²SCAN+rVV10's own states, and needn't suit a method whose value is between others. None is given for a value whose free molecule isn't wholly among those atoms. ", "warnings": "The optimiser's points go through the program's interface for dynamics, which can warn of a trajectory's energy whenever the search jumps to an unrelated structure. A real change of electronic state at a given structure shows against its single point, and is then listed as a doubt."}, "known_errors": ["This sort of step missed our check against measurements. Against 3 measured activation energies of hydrides' and HCl's sticking on Si(001) and Ge(001), with zero-point terms added and the lowest of our mechanisms for each, r²SCAN+rVV10 was off by 0.33 eV on average (98% of their mean size), and too low in each. On the same structures the error was 0.26 eV (77%) in HSE06-D3(BJ), 0.21 eV (62%) in rev-vdW-DF2, 0.19 eV (57%) in RPBE. An apparent activation energy of sticking is only a rough measure of the saddle's energy from the gas.", "In 94 random steps of this kind, a second search with two to four times the tries found a path more than 0.1 eV lower, or one with no barrier, in 6, where barriers averaged 1.0 eV. Six slower ones hadn't ended, and neither search can find a mechanism that wasn't among its routes.", "On our structures, mostly of non-metals, VASP's single points repeated 133 of r²SCAN+rVV10's barriers to 0.008 eV on average (1% of their mean size), and 159 reaction energies to 0.012 eV (1%). A finer k-mesh moved such values by under 0.01 eV on average (under 1%), and by 0.17 eV at most.", "Energies are electronic ones, extrapolated to no smearing, with no zero-point, thermal or entropy terms and no spin–orbit coupling. They hold for this slab and coverage, and the slab's size wasn't varied for this case."], "reacting_bonds": {"site_and_mechanism": "the two halves go to facing atoms of two dimer rows", "bonds_to_form": ["Si145–Ge10", "Si146–Ge11"], "bonds_to_break": ["Si145–Si146"]}, "outcome": "One saddle was found on the path.", "values": [{"quantity": "barrier", "definition": "The energy of the saddle less that of intermediate 1.", "eV": {"r²SCAN+rVV10": 0.77, "HSE06-D3(BJ)": 0.92, "rev-vdW-DF2": 0.72, "RPBE": 0.59}, "agreement": "The slab's 3 methods with dispersion span 0.20 eV, or 26% of r²SCAN+rVV10's value.", "zero_point_term_to_add_eV": {"r²SCAN+rVV10": -0.04}}, {"quantity": "saddle's energy from the gas", "definition": "The energy of the saddle less that of the reactants apart. It's negative where the saddle lies below the gas's level.", "eV": {"r²SCAN+rVV10": -0.19, "HSE06-D3(BJ)": -0.45, "rev-vdW-DF2": -0.02, "RPBE": 1.39}, "agreement": "The slab's 3 methods with dispersion agree on the sign, and span 0.43 eV, or 226% of r²SCAN+rVV10's value. RPBE, without dispersion, has the opposite sign to r²SCAN+rVV10."}, {"quantity": "reverse barrier", "definition": "The energy of the saddle less that of the path's end.", "eV": {"r²SCAN+rVV10": 1.85, "HSE06-D3(BJ)": 1.94, "rev-vdW-DF2": 1.66, "RPBE": 1.66}, "agreement": "The slab's 3 methods with dispersion span 0.28 eV, or 15% of r²SCAN+rVV10's value.", "zero_point_term_to_add_eV": {"r²SCAN+rVV10": -0.06}}, {"quantity": "largest rise", "definition": "Each method's own largest rise from one state to a later one, between the reactants and the products, among the states that it calculated. In r²SCAN+rVV10 it's from intermediate 1 to the saddle.", "eV": {"r²SCAN+rVV10": 0.77, "HSE06-D3(BJ)": 0.92, "rev-vdW-DF2": 0.72, "RPBE": 1.39}, "agreement": "The slab's 3 methods with dispersion span 0.20 eV, or 26% of r²SCAN+rVV10's value.", "zero_point_term_to_add_eV": {"r²SCAN+rVV10": -0.04}}, {"quantity": "adsorption energy", "definition": "The energy of intermediate 1 less that of the reactants apart. It's negative where the gas binds, before it reacts. Only places near the reacting sites were searched.", "eV": {"r²SCAN+rVV10": -0.95, "HSE06-D3(BJ)": -1.37, "rev-vdW-DF2": -0.74, "RPBE": 0.8}, "agreement": "The slab's 3 methods with dispersion agree on the sign, and span 0.63 eV, or 66% of r²SCAN+rVV10's value. RPBE, without dispersion, has the opposite sign to r²SCAN+rVV10."}, {"quantity": "reaction energy", "definition": "The energy of the path's end less that of the reactants apart. It's negative where the step releases energy. The product is the minimum in which this path ends, and may not be the lowest.", "eV": {"r²SCAN+rVV10": -2.04, "HSE06-D3(BJ)": -2.4, "rev-vdW-DF2": -1.68, "RPBE": -0.27}, "agreement": "The slab's 3 methods with dispersion agree on the sign, and span 0.72 eV, or 35% of r²SCAN+rVV10's value. RPBE, without dispersion, has the same sign as r²SCAN+rVV10."}, {"quantity": "reaction energy to the lowest product found", "definition": "The same equation's energy, to the lowest product of a separate search over sites and conformers, which a learned potential proposed and DFT relaxed. No path to that product was calculated. This case's series take this value. Its route or site, before it relaxed: the two halves go to the two atoms of one dimer. In it Ge11 is bonded to Si146, Ge27, Ge23 and Ge12; Ge12 is bonded to Si145, Ge28, Ge24 and Ge11; Si145 is bonded to Si154, Si150, Si158 and Ge12; Si146 is bonded to H149, H147, H148 and Ge11.", "eV": {"r²SCAN+rVV10": -2.4, "HSE06-D3(BJ)": -2.79, "rev-vdW-DF2": -2.03, "RPBE": -0.77}, "agreement": "The slab's 3 methods with dispersion agree on the sign, and span 0.76 eV, or 32% of r²SCAN+rVV10's value. RPBE, without dispersion, has the same sign as r²SCAN+rVV10."}], "notes": ["Where two minima follow each other on the path, the saddle between them wasn't located. They can differ in conformation or in bonding.", "No rate is given, since the barrier or the vibrations that were calculated don't support one."], "states": {"about": "All of these are r²SCAN+rVV10's, unless a key names another method. An atom's number is its place in the cell, and a bonded neighbour is any atom within about 1.3 times the sum of the covalent radii, which at a saddle can be a mere contact. Energies count from the surface before the step, with any arriving gas far away. An imaginary wavenumber is from DFT's curvature along a direction that the optimiser's model gave, so its size is a lower limit. Stiff vibrations are the harmonic ones above 1300 cm⁻¹, of the atoms around the reacting bonds alone. Bader's charges are left out where their basins were doubtful, and on a slab with covalent bonds between like atoms, where their signs can mislead. Löwdin's are on another scale, and are too positive by the electrons that their orbitals miss, as their mean shows. A slab's gap and edges are those of the whole thin slab at its k-points, surface states and underside included, so they aren't the material's own. Those points omit Γ, so they can overstate even the slab's gap, and serve only to compare states. Where a molecule has no bound empty level, its LUMO is a state of its box. The dipole is the whole cell's, and is positive where its positive end is on top.", "in_order": [{"state": "the surface before the step", "is": "a minimum", "bonded_neighbours_Å": {"Ge10": "Ge22 2.53, Ge9 2.53, Ge26 2.53", "Ge11": "Ge27 2.44, Ge23 2.44, Ge12 2.53"}, "loewdin_charges_e": {"Ge10": -0.09, "Ge11": 0.2, "mean of all atoms": 0.03}, "gap_eV": {"r²SCAN+rVV10": 0.72, "HSE06-D3(BJ)": 1.07}, "band_edges_from_the_vacuum_eV": {"r²SCAN+rVV10": {"highest_filled": -5.14, "lowest_empty": -4.41}, "HSE06-D3(BJ)": {"highest_filled": -5.23, "lowest_empty": -4.15}}, "dipole_e_Å": -0.1}, {"state": "the arriving gas", "is": "a molecule of Si₅H₁₂", "lengths_Å": {"Si145–Si146": 2.34}, "stiff_vibrations_per_cm": [2206, 2215, 2215], "bonded_neighbours_Å": {"Si145": "Si154 2.34, Si158 2.34, Si150 2.34, Si146 2.34", "Si146": "H148 1.49, H149 1.49, H147 1.49, Si145 2.34"}, "loewdin_charges_e": {"Si145": -0.07, "Si146": 0.41, "mean of all atoms": 0.05}, "homo_lumo_gap_eV": {"r²SCAN+rVV10": 6.25, "HSE06-D3(BJ)": 6.84}}, {"state": "the path's start", "is": "a minimum", "energy_eV": -0.62, "lengths_Å": {"Si145–Ge10": 4.84, "Si146–Ge11": 3.17, "Si145–Si146": 2.33}, "other_bonds_since_the_reactants": "Ge14–H157 formed"}, {"state": "intermediate 1", "is": "a minimum", "energy_eV": -0.95, "lengths_Å": {"Si145–Ge10": 4.04, "Si146–Ge11": 3.03, "Si145–Si146": 2.34}, "stiff_vibrations_per_cm": [1645, 2215, 2255], "bonded_neighbours_Å": {"Ge10": "Ge9 2.52, Ge22 2.52, Ge26 2.52", "Ge11": "H147 1.89, Ge27 2.47, Ge23 2.47, Ge12 2.58", "Si145": "Si146 2.34, Si154 2.34, Si158 2.35, Si150 2.35", "Si146": "H149 1.47, H148 1.48, H147 1.58, Si145 2.34"}, "loewdin_charges_e": {"Ge10": -0.16, "Ge11": 0.18, "Si145": -0.06, "Si146": 0.47, "mean of all atoms": 0.03}, "gap_eV": {"r²SCAN+rVV10": 0.78, "HSE06-D3(BJ)": 1.13}, "dipole_e_Å": 0.31, "other_bonds_since_the_reactants": "Ge11–H147 and Ge14–H157 formed"}, {"state": "the saddle", "is": "a saddle", "energy_eV": -0.19, "lengths_Å": {"Si145–Ge10": 2.74, "Si146–Ge11": 3.09, "Si145–Si146": 2.46}, "angles_deg": {"Si146–Si145–Ge10": 72, "Si145–Si146–Ge11": 158}, "imaginary_wavenumber_per_cm": 58, "stiff_vibrations_per_cm": [1367, 2161, 2203], "bonded_neighbours_Å": {"Ge10": "Ge22 2.45, Ge26 2.45, Ge9 2.49, Si145 2.74", "Ge11": "H147 1.87, Ge27 2.47, Ge23 2.47, Ge12 2.61", "Si145": "Si154 2.33, Si150 2.37, Si158 2.38, Si146 2.46, Ge10 2.74", "Si146": "H149 1.48, H148 1.49, H147 1.65, Si145 2.46"}, "loewdin_charges_e": {"Ge10": -0.04, "Ge11": 0.15, "Si145": 0.01, "Si146": 0.3, "mean of all atoms": 0.03}, "gap_eV": {"r²SCAN+rVV10": 0.66, "HSE06-D3(BJ)": 0.98}, "dipole_e_Å": 0.14, "other_bonds_since_the_reactants": "Ge11–H147 and Ge14–H157 formed"}, {"state": "intermediate 2", "is": "a minimum", "energy_eV": -0.38, "lengths_Å": {"Si145–Ge10": 2.44, "Si146–Ge11": 2.98, "Si145–Si146": 2.98}, "other_bonds_since_the_reactants": "Ge9–H159 and Ge11–H147 formed"}, {"state": "the path's end", "is": "a minimum", "energy_eV": -2.04, "lengths_Å": {"Si145–Ge10": 2.38, "Si146–Ge11": 2.38, "Si145–Si146": 4.53}, "stiff_vibrations_per_cm": [2147, 2197, 2203], "bonded_neighbours_Å": {"Ge10": "Si145 2.38, Ge26 2.45, Ge22 2.46, Ge9 2.49", "Ge11": "Si146 2.38, Ge27 2.47, Ge23 2.47, Ge12 2.60", "Si145": "Si158 2.33, Si150 2.33, Si154 2.34, Ge10 2.38", "Si146": "H147 1.49, H148 1.49, H149 1.49, Ge11 2.38"}, "loewdin_charges_e": {"Ge10": 0.0, "Ge11": -0.06, "Si145": -0.01, "Si146": 0.41, "mean of all atoms": 0.03}, "gap_eV": {"r²SCAN+rVV10": 0.57, "HSE06-D3(BJ)": 0.88}, "dipole_e_Å": 0.12}]}, "structures": {"about": "Positions in Å of the reacting groups and the atoms that hold them, with the vacuum along +z. The slab is periodic in its plane, so two bonded atoms may be printed a cell apart. The minima and saddles are r²SCAN+rVV10's.", "the path's start": "Ge9 0.46 8.00 15.68; Ge10 2.80 7.99 14.93; Ge11 8.96 8.00 14.98; Ge12 11.40 8.00 15.77; Ge14 2.96 12.05 15.05; Ge22 3.91 5.97 14.10; Ge23 8.10 5.86 14.11; Ge26 3.89 10.00 14.06; Ge27 8.12 10.12 14.07; Si145 5.79 10.05 18.14; Si146 6.64 8.12 17.13; H147 8.13 8.25 16.80; H148 6.56 7.01 18.11; H149 5.91 7.76 15.89; Si150 7.09 10.60 20.00; H151 6.48 11.76 20.69; H152 7.13 9.44 20.92; H153 8.47 10.95 19.58; Si154 5.49 11.95 16.80; H155 5.86 13.23 17.46; H156 5.94 11.91 15.40; H157 3.93 12.05 16.70; Si158 3.63 9.35 18.81; H159 2.60 10.09 18.03; H160 3.49 7.90 18.55; H161 3.44 9.61 20.26", "the saddle": "Ge9 0.88 8.00 14.98; Ge10 3.35 8.02 15.31; Ge11 8.84 8.01 15.18; Ge12 11.36 8.00 15.85; Ge14 3.06 12.02 15.03; Ge22 3.93 6.01 14.03; Ge23 8.12 5.90 14.12; Ge26 3.91 9.99 13.95; Ge27 8.13 10.11 14.09; Si145 4.14 8.78 17.82; Si146 6.11 7.93 16.63; H147 7.74 8.15 16.69; H148 6.04 6.44 16.69; H149 5.93 8.30 15.21; Si150 5.01 8.31 19.97; H151 4.20 8.86 21.09; H152 5.09 6.83 20.14; H153 6.40 8.86 20.04; Si154 4.38 11.09 17.96; H155 3.51 11.69 19.00; H156 5.80 11.51 18.14; H157 3.97 11.87 16.69; Si158 1.85 8.27 18.27; H159 0.95 8.91 17.23; H160 1.70 6.80 18.08; H161 1.33 8.62 19.63", "the path's end": "Ge9 0.74 8.00 14.84; Ge10 3.21 8.02 15.21; Ge11 8.82 8.02 15.37; Ge12 11.38 8.00 15.77; Ge14 3.04 12.00 15.03; Ge22 3.95 6.00 14.04; Ge23 8.14 5.95 14.20; Ge26 3.92 9.99 13.94; Ge27 8.14 10.07 14.17; Si145 3.71 8.31 17.53; Si146 8.24 8.14 17.68; H147 9.04 9.22 18.30; H148 8.57 6.86 18.36; H149 6.81 8.43 17.99; Si150 4.87 6.34 18.02; H151 3.85 5.26 17.88; H152 5.93 6.12 16.99; H153 5.45 6.29 19.38; Si154 4.81 10.38 17.53; H155 5.24 10.88 18.86; H156 5.93 10.42 16.56; H157 3.78 11.40 17.00; Si158 1.60 8.38 18.51; H159 0.83 9.49 17.86; H160 0.93 7.09 18.20; H161 1.61 8.60 19.98"}, "run_times": ["relaxations with the learned potential PET-MAD and D3(BJ) (144 atoms): 27 s on 8 vCPUs (AMD EPYC).", "r²SCAN+rVV10 relaxation in our DFT code, with the learned potential PET-MAD choosing the steps, 10 runs (144 to 163 atoms): 70 to 808 s each on 16 vCPUs (AMD EPYC, Intel Xeon).", "r²SCAN+rVV10 single point in our DFT code, with a search for lower electronic states, 14 runs (144 to 161 atoms): 153 to 954 s each on 16 vCPUs (AMD EPYC, AMD EPYC 9755, Intel Xeon).", "search for the step's paths with the learned potential PET-MAD and D3(BJ) (161 atoms): 6,616 s on 16 vCPUs (AMD EPYC).", "r²SCAN+rVV10 relaxation of a molecule in our DFT code, with the learned potential PET-MAD choosing the steps (17 atoms): 81 s on 8 vCPUs (Intel Xeon).", "r²SCAN+rVV10 single point of a molecule in our DFT code, with a search for lower electronic states (17 atoms): 62 s on 8 vCPUs (Intel Xeon).", "r²SCAN+rVV10 search for saddles and their ends in our DFT code, with the learned potential PET-MAD choosing the steps (161 atoms): 11,299 s on 16 vCPUs (AMD EPYC).", "rev-vdW-DF2 single point of a molecule in our DFT code, with a search for lower electronic states (17 atoms): 40 s on 8 vCPUs (Intel Xeon).", "RPBE single point of a molecule in our DFT code, with a search for lower electronic states (17 atoms): 18 s on 8 vCPUs (Intel Xeon).", "HSE06-D3(BJ) single point of a molecule in our DFT code, with a search for lower electronic states (17 atoms): 49 s on 8 vCPUs (Intel Xeon).", "rev-vdW-DF2 single point in our DFT code, with a search for lower electronic states, 2 runs (144 to 161 atoms): 159 to 234 s each on 16 vCPUs (AMD EPYC, Intel Xeon).", "RPBE single point in our DFT code, with a search for lower electronic states, 2 runs (144 to 161 atoms): 130 to 492 s each on 16 vCPUs (AMD EPYC, Intel Xeon).", "HSE06-D3(BJ) single point in our DFT code, with a search for lower electronic states (144 atoms): 44 s on one H200.", "rev-vdW-DF2 single points on 3 structures in our DFT code, with a search for lower electronic states (161 atoms): 851 s on 16 vCPUs (Intel Xeon).", "RPBE single points on 3 structures in our DFT code, with a search for lower electronic states (161 atoms): 1,494 s on 16 vCPUs (Intel Xeon).", "HSE06-D3(BJ) single points on 3 structures in our DFT code, with a search for lower electronic states (161 atoms): 126 s on one H100.", "r²SCAN+rVV10 force constants by finite differences in our DFT code, 4 runs (144 to 161 atoms): 1,836 to 3,383 s each on 16 vCPUs (AMD EPYC).", "r²SCAN+rVV10 force constants by finite differences in our DFT code (17 atoms): 520 s on 8 vCPUs (Intel Xeon).", "search for the lowest product with the learned potential PET-MAD and D3(BJ) (161 atoms): 653 s on 16 vCPUs (Intel Xeon).", "HSE06-D3(BJ) single point in our DFT code, with a search for lower electronic states (161 atoms): 42 s on one H100."]}